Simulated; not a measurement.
{"formula": "CaCo3(CO3)4", "space_group": "P1", "property": "electronic permittivity and Born charges", "method": {"name": "HSE06 perturbation theory, with the ions held, on the structure from r²SCAN+U (U = 2.3 eV on Co), in its magnetic order", "program": "dft", "known_error": "In our tests of HSE06 on 15 magnetic insulators, beside four in which it gave no value or didn't finish, the electronic permittivity was typically 6% from the measured one, and no crystal's mean error was much over 10%, except in two compounds of Eu, whose values were 20 and 51% too high."}, "notes": ["The indices and the reflectance, at normal incidence, hold well below the gap and above the vibrations, and the polarisability is by Clausius and Mossotti's relation. A single permittivity is a mean over directions, and the single index and the reflectance follow from the mean electronic permittivity. The principal indices are listed lowest first, and the birefringence is their spread.", "Tensors have x along a and y in the plane of a and b, and a Born tensor is that of the atom at its site's listed position, with a row for each direction of the field. An element's sites are numbered in the structure's order.", "The structure's stability wasn't tested in HSE06.", "The remaining notes are on the crystal's structure and ground state.", "In our tests on oxides, the gap in r²SCAN with a U missed measured ones by 0.5 eV on average, and was about as often too wide as too narrow.", "r²SCAN+U can choose the wrong magnetic order, or give one to a crystal that really has none.", "With a U, an order of the d orbitals can distort a crystal far more than it really does."], "caution": "The crystal's structure or ground state is in some doubt; see the notes after the results.", "values": {"electronic_permittivity": 3.03, "refractive_index": 1.74, "principal_refractive_indices": [1.604, 1.803, 1.808], "birefringence": 0.204, "reflectance_below_the_gap": 0.073, "electronic_polarisability_Å3_per_formula_unit": 19.9, "electronic_permittivity_tensor": [[3.13, -0.17, -0.22], [-0.17, 3.05, -0.26], [-0.22, -0.26, 2.91]], "born_charges_e": [{"site": "Ca", "mean": 2.46, "tensor": [[2.48, -0.02, -0.03], [-0.02, 2.46, -0.03], [-0.02, -0.03, 2.43]]}, {"site": "Co1", "mean": 2.43, "tensor": [[2.44, -0.02, -0.14], [0.02, 2.47, -0.04], [-0.11, -0.06, 2.37]]}, {"site": "Co2", "mean": 2.43, "tensor": [[2.45, -0.14, -0.06], [-0.1, 2.39, -0.09], [-0.01, -0.05, 2.46]]}, {"site": "Co3", "mean": 2.43, "tensor": [[2.48, 0.02, -0.01], [-0.01, 2.45, -0.14], [-0.05, -0.1, 2.37]]}, {"site": "C1", "mean": 2.42, "tensor": [[3.01, -0.77, -0.84], [-0.59, 2.21, -1.12], [-0.8, -1.3, 2.03]]}, {"site": "C2", "mean": 2.52, "tensor": [[3.03, -0.77, -1.03], [-0.78, 2.63, -1.29], [-1.0, -1.29, 1.9]]}, {"site": "C3", "mean": 2.43, "tensor": [[2.55, -0.71, -0.88], [-0.88, 2.62, -1.05], [-1.08, -1.06, 2.11]]}, {"site": "C4", "mean": 2.41, "tensor": [[2.96, -0.64, -0.99], [-0.65, 2.68, -1.18], [-0.83, -0.99, 1.6]]}, {"site": "O1", "mean": -1.59, "tensor": [[-1.0, 0.13, 0.18], [0.15, -1.82, 0.71], [0.1, 0.86, -1.96]]}, {"site": "O2", "mean": -1.68, "tensor": [[-2.29, 0.77, 0.11], [0.78, -1.89, 0.09], [0.12, 0.12, -0.86]]}, {"site": "O3", "mean": -1.59, "tensor": [[-2.29, 0.74, -0.04], [0.56, -1.61, 0.19], [-0.07, 0.22, -0.86]]}, {"site": "O4", "mean": -1.68, "tensor": [[-2.34, 0.79, 0.06], [0.78, -1.92, 0.05], [0.12, 0.13, -0.77]]}, {"site": "O5", "mean": -1.6, "tensor": [[-1.85, -0.04, 0.66], [-0.05, -0.96, 0.31], [0.82, 0.28, -1.98]]}, {"site": "O6", "mean": -1.64, "tensor": [[-0.97, 0.18, 0.18], [0.16, -2.19, 0.81], [0.14, 0.81, -1.75]]}, {"site": "O7", "mean": -1.67, "tensor": [[-0.93, 0.21, 0.22], [0.18, -2.29, 0.86], [0.19, 0.85, -1.79]]}, {"site": "O8", "mean": -1.6, "tensor": [[-1.92, 0.65, 0.17], [0.81, -1.99, -0.04], [0.19, -0.01, -0.89]]}, {"site": "O9", "mean": -1.67, "tensor": [[-2.3, -0.17, 0.79], [-0.13, -0.92, 0.44], [0.78, 0.38, -1.81]]}, {"site": "O10", "mean": -1.58, "tensor": [[-2.26, -0.22, 0.7], [-0.2, -1.02, 0.38], [0.53, 0.36, -1.46]]}, {"site": "O11", "mean": -1.66, "tensor": [[-2.27, -0.13, 0.75], [-0.14, -0.98, 0.38], [0.77, 0.33, -1.73]]}, {"site": "O12", "mean": -1.58, "tensor": [[-0.99, 0.14, 0.19], [0.12, -2.33, 0.74], [0.21, 0.57, -1.42]]}]}, "structure": {"cell": {"a": 6.097, "b": 6.099, "c": 6.099, "alpha": 102.13, "beta": 102.98, "gamma": 103.73}, "sites": [["Ca", "1a", 0, 0, 0], ["Co", "1a", 0.4586, 0.0072, 0.5389], ["Co", "1a", 0.5341, 0.4643, 0.9921], ["Co", "1a", 0.993, 0.5451, 0.4528], ["C", "1a", 0.0398, 0.5043, 0.9533], ["C", "1a", 0.4959, 0.5068, 0.4949], ["C", "1a", 0.4958, 0.9615, 0.0381], ["C", "1a", 0.9527, 0.0473, 0.4951], ["O", "1a", 0.0276, 0.6263, 0.8061], ["O", "1a", 0.0863, 0.912, 0.4891], ["O", "1a", 0.1827, 0.3816, 0.9748], ["O", "1a", 0.3616, 0.64, 0.4964], ["O", "1a", 0.3785, 0.9779, 0.1873], ["O", "1a", 0.4901, 0.0962, 0.9011], ["O", "1a", 0.4976, 0.3708, 0.6302], ["O", "1a", 0.6169, 0.8173, 0.0183], ["O", "1a", 0.6291, 0.5092, 0.3589], ["O", "1a", 0.8118, 0.0292, 0.622], ["O", "1a", 0.9027, 0.5081, 0.0864], ["O", "1a", 0.9663, 0.1936, 0.3721]], "relaxed_in": "r²SCAN+U (U = 2.3 eV on Co)", "starting_structure": "a calculated one from the Alexandria database"}, "ground_state": {"method": "r²SCAN+U", "program": "dft", "energy_above_hull_meV_per_atom": 23, "magnetic_order": "antiferromagnetic", "kind_of_order_is_decided_in_this_method": false}, "notes_on_the_results": {"notes": ["The remaining notes are on the crystal's structure and ground state.", "The crystal's relaxation began in space group R32 with 20 atoms in the primitive cell, and didn't keep that symmetry.", "The magnetic order is undecided, since the lowest states are too close to rank with confidence.", "The gap depends on the order: in r²SCAN+U and on the same k-points, another state, with a net moment of 3.0 μB per formula unit, has a gap that is 0.16 eV narrower."]}, "run_times": {"this_property": ["HSE06 single point (40 atoms, 9 k-points, spin-polarised): 20 min on 16 vCPUs (Intel Xeon).", "HSE06 DFPT permittivity and Born charges with their ground state (40 atoms, 9 k-points, further k-points of its own for the field's response, spin-polarised): 5.1 min on 32 vCPUs (AMD EPYC).", "Together these used 8.1 vCPU-hours."]}}